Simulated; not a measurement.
{"formula": "Ni5IrGa6", "space_group": "C2/m", "property": "electric field gradients and quadrupole couplings", "method": {"name": "r²SCAN", "program": "our DFT code", "known_error": "These runs use's own PAW data, which differ from the ground state's."}, "notes": ["The gradients are for atoms at rest. Vzz is the tensor's principal value of largest size. A coupling is the size of eQVzz/h, for the isotope's tabulated quadrupole moment Q (Stone, IAEA, INDC(NDS)-0833, 2021). A site's number counts its element's sites in the structure's order.", "Spin–orbit coupling is left out, which can move the gradients at and beside Ir. In our tests it moved some heavy elements' by next to nothing, and Bi's in Bi₂Se₃ by over half."], "caution": "Some of these results are doubtful; see the notes after them.", "values": {"sites": {"Ni1": {"Vzz_1e21_V_per_m2": 0.81, "asymmetry": 0.75, "isotope": "61Ni", "quadrupole_coupling_size_MHz": 3.17, "highest_NQR_line_MHz": 1.73}, "Ni2": {"Vzz_1e21_V_per_m2": 0.88, "asymmetry": 0.37, "isotope": "61Ni", "quadrupole_coupling_size_MHz": 3.46, "highest_NQR_line_MHz": 1.77}, "Ni3": {"Vzz_1e21_V_per_m2": null}, "Ir": {"Vzz_1e21_V_per_m2": 1.09, "asymmetry": 0.34, "Vzz_axis": "at 59° to its shortest bond (to Ga)", "isotope": "191Ir", "quadrupole_coupling_size_MHz": 21.5, "highest_NQR_line_MHz": 10.9}, "Ga1": {"Vzz_1e21_V_per_m2": 2.05, "asymmetry": 0.67, "isotope": "69Ga", "quadrupole_coupling_size_MHz": 8.47, "highest_NQR_line_MHz": 4.54}, "Ga2": {"Vzz_1e21_V_per_m2": -1.98, "asymmetry": 0.25, "isotope": "69Ga", "quadrupole_coupling_size_MHz": 8.2, "highest_NQR_line_MHz": 4.14}}}, "structure": {"cell": {"a": 13.025, "b": 5.679, "c": 4.171, "beta": 106.62}, "sites": [["Ni", "2a", 0, 0, 0], ["Ni", "4i", 0.1678, 0, 0.6451], ["Ni", "4i", 0.3385, 0, 0.3565], ["Ir", "2b", 0, 0.5, 0], ["Ga", "4h", 0, 0.237, 0.5], ["Ga", "8j", 0.1715, 0.244, 0.1573]], "relaxed_in": "r²SCAN", "starting_structure": "a calculated one from the Alexandria database"}, "ground_state": {"method": "r²SCAN", "program": "our DFT code", "energy_above_hull_meV_per_atom": 62, "magnetic_order": "none"}, "notes_on_the_results": {"notes": ["In 10²¹ V/m², Vzz comes out as +0.25 (asymmetry 0.50) at Ni3. That isn't given as a value, since it changes much with the k-points.", "At Ir, a coarser mesh of k-points changes the gradient by 14%.", "By Löwdin's projections in our DFT code, Ir's d orbitals hold 8.18 electrons, and dxy + dx²−y² − (dxz + dyz)/2 − dz² is 0.00, with z along the axis of Vzz. These counts move charge from anions to cations, so they compare only between sites with like neighbours, and to about 0.03 electron. A positive imbalance makes Vzz more positive, but uneven p orbitals, which aren't counted, often outweigh it.", "The gradient at Ir is less sure than the known error says.", "The gradient at Ni1 and Ni2 is less sure than the known error says. In our repeats of gradients over 0.3 × 10²¹ V/m² that passed our other checks, our DFT code's and VASP's sizes differed by over a quarter at 17 of 48 sites of Ni, against 4% of the sites of most other elements.", "At Ni1, Ni2, Ga1 and Ga2, a coarser mesh of k-points may change the gradient by up to a quarter, or by 0.04 × 10²¹ V/m² where it is small."]}, "run_times": {"this_property": ["Our DFT code, r²SCAN single point with electric field gradients (12 atoms, 1,248 k-points): 29 s on 16 vCPUs (Intel Xeon).", "Our DFT code, r²SCAN single point with electric field gradients on a coarser k-mesh as a check (12 atoms, 576 k-points): 36 s on 4 vCPUs (Intel Xeon).", "Our DFT code, r²SCAN single point (12 atoms, 576 k-points): 56 s on 16 vCPUs (Intel Xeon).", "Together these used 25 vCPU-minutes."]}}